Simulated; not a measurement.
{"formula": "Ti3SiC2", "space_group": "P6_3/mmc", "property": "relaxed structure and ground state", "method": {"name": "vdW-DF3-opt2", "program": "VASP 6.6.1", "in_general": "The crystal is relaxed with density functional theory in VASP, a plane-wave PAW code, using vdW-DF3-opt2, a nonlocal van der Waals functional, with spin. DFT starts from a learned potential's guess (PET-MAD or PET-OMat) where that lies near the starting structure, and from the starting structure too where the guess goes far. A few collinear magnetic orders are tried wherever a moment survives, and the relaxation keeps the starting symmetry unless such an order lowers it. All this is at 0 K, for perfectly ordered crystals, without zero-point energy, spin–orbit coupling or a Hubbard U. VASP gives the energies, forces and stresses, and our own optimiser moves the atoms and the cell, with the stress corrected for the finite cutoff."}, "values": {"volume_Å3_per_atom": 11.9, "density_g_per_cm3": 4.55, "formation_energy_eV_per_atom": -0.913, "band_gap_eV": 0.0, "magnetic_order": "none"}, "structure": {"cell": {"a": 3.059, "c": 17.624}, "sites": [["Ti", "2a", 0, 0, 0], ["Ti", "4f", "1/3", "2/3", 0.135], ["Si", "2b", 0, 0, 0.25], ["C", "4f", "1/3", "2/3", 0.5723]], "relaxed_in": "vdW-DF3-opt2", "starting_structure": "a measured one from the Crystallography Open Database", "before_relaxation": {"space_group": "P6_3/mmc", "cell": {"a": 3.058, "c": 17.623}, "sites": [["Ti", "2a", 0, 0, 0], ["Ti", "4f", "1/3", "2/3", 0.1355], ["Si", "2b", 0, 0, 0.25], ["C", "4f", "1/3", "2/3", 0.5722]]}}, "measured": ["Measured at an unlisted temperature: a = 3.058 Å and c = 17.623 Å (Kisi et al., Journal of Physics and Chemistry of Solids, 1998; COD 9009647). The relaxed volume is 0.1% larger. In the measured cell, the relaxed fractional coordinates put every atom within 0.01 Å of its measured place."], "notes_on_the_results": {"notes": ["Relaxed Ti₃SiC₂: space group P6_3/mmc, 12 atoms in the primitive cell, 11.90 Å³ per atom, 4.55 g/cm³", "Neighbours: Ti1 has 6 C at 2.18 Å and 12 Ti (6 at 2.96 and 6 at 3.06 Å) [TiC₆ octahedron]. Ti2 has 3 C at 2.08 Å, 3 Si at 2.69 Å and 9 Ti (3 at 2.96 and 6 at 3.06 Å). Si has 6 Ti at 2.69 Å. C has 6 Ti (3 at 2.08 and 3 at 2.18 Å) [CTi₆ octahedron, angles 88 to 94°]. The shortest Si–Si distance is 3.06 Å.", "Formation energy: −0.913 eV per atom, from ω-Ti (space group P6/mmm; vdW-DF3-opt2 puts this form 12 meV per atom lower than hcp Ti), Si (space group Fd-3m) and graphite (space group P6_3/mmc).", "Magnetism: no moments. No lower state came from starting with parallel spins.", "Band gap (vdW-DF3-opt2): none, so it is a metal. The density of states at the Fermi level, averaged over about 0.1 eV, is 0.32 per eV per atom."]}, "run_times": {"this_calculation": ["VASP, vdW-DF3-opt2 single point, 4 runs (12 atoms): from 38 s (36 k-points, spin-polarised, light settings) to 2.7 min (242 k-points, spin-polarised, light settings) on 16 vCPUs, summing to 5.9 min.", "The learned potential PET-OMat, finite-difference Hessian to precondition DFT's relaxation, 2 runs (12 atoms): 12 to 13 s each on 4 vCPUs (Intel Xeon).", "VASP, vdW-DF3-opt2 relaxation, 2 runs (12 atoms): 5.0 min (507 k-points, 3 steps) and 9.7 min (200 k-points, 4 steps) on 16 vCPUs.", "VASP, vdW-DF3-opt2 single point with band energies (12 atoms, 507 k-points, bands at 90 k-points): 2.2 min on 16 vCPUs (AMD EPYC).", "Together these used 6.1 vCPU-hours."]}}